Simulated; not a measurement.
{"formula": "Co3Ir", "space_group": "Pmm2", "property": "Bader charges", "method": {"name": "r²SCAN, with Bader's analysis of the density", "program": "our DFT code", "known_error": "In our tests on over 100 crystals, our DFT code's and VASP's mean charges of an element differed by 0.01 e in the median, and by about 0.3 e at most, in perchlorates, where our DFT code's match a calculation with all the electrons."}, "notes": ["Sites are numbered by element in the order of the structure's list, and are given only where an element's atoms differ by 0.05 e or more.", "A Bader charge is not an oxidation state: in a salt it's usually smaller, and in an alloy it also counts how the atoms share the space.", "Our own script averages the atoms' charges, and gives any maximum of the density on a bond between two like atoms of a non-metal or metalloid to those atoms.", "Electrons between the atoms, as in an electride, count as an atom's unless the density has a maximum there.", "The values leave out spin–orbit coupling.", "The remaining notes are on the crystal's structure and ground state.", "r²SCAN puts the magnetic metals Cr, Fe and Co too low in energy beside many of their compounds, so one that has been made can seem unstable, most of all where that element is among its competing phases.", "r²SCAN can give a metal moments that are too large, or that the real one lacks, and can choose the wrong order."], "caution": "The crystal's structure or ground state is in some doubt; see the notes after the results.", "values": {"mean_charges_e": {"Co": 0.22, "Ir": -0.67}, "charges_of_unlike_sites_e": {"Co1": 0.25, "Co2": 0.22, "Co3": 0.2}, "mean_basin_volumes_Å3": {"Co": 10.4, "Ir": 16.1}}, "structure": {"cell": {"a": 2.62, "b": 4.111, "c": 4.383}, "sites": [["Co", "1a", 0, 0, 0], ["Co", "1b", 0, 0.5, 0.3378], ["Co", "1c", 0.5, 0, 0.4806], ["Ir", "1d", 0.5, 0.5, 0.837]], "relaxed_in": "r²SCAN", "starting_structure": "a calculated one from the Alexandria database"}, "ground_state": {"method": "r²SCAN", "program": "our DFT code", "energy_above_hull_meV_per_atom": 31, "magnetic_order": "ferromagnetic"}, "notes_on_the_results": {"notes": ["The remaining notes are on the crystal's structure and ground state.", "Another structure of this formula, one built by analogy with a form of Mn₃Ir, in space group P6_3/mmc, lies 15 meV per atom below the crystal."]}, "run_times": {"this_property": ["Our DFT code, r²SCAN single point with Bader charges (4 atoms, 4,356 k-points, spin-polarised): 73 s on 16 vCPUs (AMD EPYC)."]}}